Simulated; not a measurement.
{"material": "amorphous Zr₀.₆Si₀.₄O₂ on 4H-SiC", "family": "amorphous insulators on GaN and silicon carbide", "design": {"channel": "4H-SiC", "host": "Zr", "guest": "Si", "share": 0.4, "nitrogen": 0}, "what": "one periodic stack of amorphous Zr₀.₆Si₀.₄O₂ and 4H-SiC(0001), with two interfaces", "formula": "Zr20C120H24O78Si133", "method": "Quenched from the melt with the learned potential PET-MAD, and partly relaxed in r²SCAN with the channel's inner planes held. The barriers use this stack's line-up, HSE06 edges for the channel, and dielectric-dependent PBE0 edges for the vibrating glass. The channel is two mirrored halves, whose backs are capped with hydrogen and face each other across a gap.", "check_against_measurements": {"summary": "Barriers for holes were compared with 18 photoemission values from three groups, mostly of simple oxides on GaN. A change of insulator within one group's values was 0.63 eV off, against 1.03 eV for predicting no change, but among the metal oxides alone it was hardly better than predicting no change. Barriers for electrons failed the same check (1.6 eV off, no better than no change), and oxynitrides, the interface's own dipole and the other properties are unchecked.", "properties": {"barrier for holes": {"bar": "missed, with an error in a change of 0.63 eV, where 0.5 was allowed and predicting no change gives 1.03", "least_change_taken_as_resolved": "0.65 eV"}}, "failed": {"barrier for electrons": "an error in a change of 1.63 eV, against a bar of 0.50 and 1.60 for predicting no change"}}, "known_limit": "Against 12 measured cases on GaN and SiC, ten of this method's conduction edges were within about 0.8 eV, as often high as low. MgO's was about 3 eV too low, and that of an oxide of Al and Ti 1.5 eV too high. So a change in the barrier for electrons between insulators was no better than predicting none.", "caveats": ["By our own rule, a cell is partly crystallised if its cations' strongest Bragg peak is over half a perfect crystal's. Glassy ones have 0.15 to 0.4 of it, and some lie between.", "The hybrid's gaps of these glasses can miss those of real films by about 2 eV either way. Silica's is 9.9 eV against a measured 8.9 (Afanas'ev and Stesmans, 2000), and MgO's barriers on GaN are 2.3 eV for holes and 0.1 for electrons, against a measured 1.2 and 2.8 (Supardan and colleagues, 2019)."], "quench_ps": 13.8, "partly_crystallised": false, "strongest_bragg_peak_of_the_cations": 0.227, "barriers_ev": {"electrons": 1.325, "holes": 2.265}, "r2scan_gap_at_one_k_point_ev": 2.745, "largest_force_left_ev_angstrom": 0.153, "structure_from_learned_potential": {"lattice_angstrom": [[9.228, 5.328, 0.0], [-9.228, 5.328, 0.0], [0.0, 0.0, 46.864]], "sites_fractional": [["Si", 0.0004, 0.5028, 0.5863], ["Si", 0.1651, 0.8383, 0.5855], ["Si", 0.0074, 0.0099, 0.5831], ["Si", 0.1712, 0.341, 0.5843], ["Si", 0.3335, 0.6714, 0.5844], ["Si", 0.3332, 0.1671, 0.583], ["Si", 0.5027, 0.5047, 0.5843], ["Si", 0.6685, 0.8395, 0.5851], ["Si", 0.4979, 0.0013, 0.5844], ["Si", 0.6635, 0.3383, 0.5863], ["Si", 0.8379, 0.6724, 0.5853], ["Si", 0.835, 0.1656, 0.5862], ["C", 0.1648, 0.6697, 0.572], ["C", 0.3322, 0.0007, 0.5704], ["C", 0.1712, 0.1753, 0.5701], ["C", 0.3365, 0.5056, 0.5711], ["C", 0.5014, 0.8365, 0.5713], ["C", 0.5005, 0.3362, 0.5711], ["C", 0.6699, 0.672, 0.5721], ["C", 0.8357, 0.0032, 0.571], ["C", 0.6688, 0.1715, 0.5733], ["C", 0.8333, 0.5021, 0.5726], ["C", 0.0008, 0.8384, 0.5709], ["C", 0.0003, 0.3355, 0.5727], ["Si", 0.1659, 0.6672, 0.5315], ["Si", 0.3328, 0.9995, 0.5307], ["Si", 0.1674, 0.1683, 0.5304], ["Si", 0.3339, 0.5008, 0.5309], ["Si", 0.5002, 0.8337, 0.5311], ["Si", 0.5003, 0.3337, 0.5309], ["Si", 0.6675, 0.668, 0.5314], ["Si", 0.8334, 0.0004, 0.531], ["Si", 0.6673, 0.168, 0.5319], ["Si", 0.8333, 0.5001, 0.5317], ["Si", 0.0, 0.8339, 0.531], ["Si", 0.9996, 0.3335, 0.5316], ["C", 0.1667, 0.5, 0.5177], ["C", 0.3333, 0.8333, 0.5177], ["C", 0.1667, 1.0, 0.5177], ["C", 0.3333, 0.3333, 0.5177], ["C", 0.5, 0.6667, 0.5177], ["C", 0.5, 0.1667, 0.5177], ["C", 0.6667, 0.5, 0.5177], ["C", 0.8333, 0.8333, 0.5177], ["C", 0.6667, 1.0, 0.5177], ["C", 0.8333, 0.3333, 0.5177], ["C", 0.0, 0.6667, 0.5177], ["C", 0.0, 0.1667, 0.5177], ["Si", 0.1667, 0.5, 0.4773], ["Si", 0.3333, 0.8333, 0.4773], ["Si", 0.1667, 1.0, 0.4773], ["Si", 0.3333, 0.3333, 0.4773], ["Si", 0.5, 0.6667, 0.4773], ["Si", 0.5, 0.1667, 0.4773], ["Si", 0.6667, 0.5, 0.4773], ["Si", 0.8333, 0.8333, 0.4773], ["Si", 0.6667, 1.0, 0.4773], ["Si", 0.8333, 0.3333, 0.4773], ["Si", 0.0, 0.6667, 0.4773], ["Si", 0.0, 0.1667, 0.4773], ["C", 0.1667, 0.6667, 0.4638], ["C", 0.3333, 0.0, 0.4638], ["C", 0.1667, 0.1667, 0.4638], ["C", 0.3333, 0.5, 0.4638], ["C", 0.5, 0.8333, 0.4638], ["C", 0.5, 0.3333, 0.4638], ["C", 0.6667, 0.6667, 0.4638], ["C", 0.8333, 0.0, 0.4638], ["C", 0.6667, 0.1667, 0.4638], ["C", 0.8333, 0.5, 0.4638], ["C", 0.0, 0.8333, 0.4638], ["C", 0.0, 0.3333, 0.4638], ["Si", 0.1667, 0.6667, 0.4236], ["Si", 0.3333, 0.0, 0.4236], ["Si", 0.1667, 0.1667, 0.4236], ["Si", 0.3333, 0.5, 0.4236], ["Si", 0.5, 0.8333, 0.4236], ["Si", 0.5, 0.3333, 0.4236], ["Si", 0.6667, 0.6667, 0.4236], ["Si", 0.8333, 0.0, 0.4236], ["Si", 0.6667, 0.1667, 0.4236], ["Si", 0.8333, 0.5, 0.4236], ["Si", 0.0, 0.8333, 0.4236], ["Si", 0.0, 0.3333, 0.4236], ["C", 1.0, 0.5, 0.4103], ["C", 0.1667, 0.8333, 0.4103], ["C", 0.0, 0.0, 0.4103], ["C", 0.1667, 0.3333, 0.4103], ["C", 0.3333, 0.6667, 0.4103], ["C", 0.3333, 0.1667, 0.4103], ["C", 0.5, 0.5, 0.4103], ["C", 0.6667, 0.8333, 0.4103], ["C", 0.5, 1.0, 0.4103], ["C", 0.6667, 0.3333, 0.4103], ["C", 0.8333, 0.6667, 0.4103], ["C", 0.8333, 0.1667, 0.4103], ["Si", 1.0, 0.5, 0.3699], ["Si", 0.1667, 0.8333, 0.3699], ["Si", 0.0, 0.0, 0.3699], ["Si", 0.1667, 0.3333, 0.3699], ["Si", 0.3333, 0.6667, 0.3699], ["Si", 0.3333, 0.1667, 0.3699], ["Si", 0.5, 0.5, 0.3699], ["Si", 0.6667, 0.8333, 0.3699], ["Si", 0.5, 1.0, 0.3699], ["Si", 0.6667, 0.3333, 0.3699], ["Si", 0.8333, 0.6667, 0.3699], ["Si", 0.8333, 0.1667, 0.3699], ["C", 0.1667, 0.6667, 0.3564], ["C", 0.3333, 0.0, 0.3564], ["C", 0.1667, 0.1667, 0.3564], ["C", 0.3333, 0.5, 0.3564], ["C", 0.5, 0.8333, 0.3564], ["C", 0.5, 0.3333, 0.3564], ["C", 0.6667, 0.6667, 0.3564], ["C", 0.8333, 0.0, 0.3564], ["C", 0.6667, 0.1667, 0.3564], ["C", 0.8333, 0.5, 0.3564], ["C", 0.0, 0.8333, 0.3564], ["C", 0.0, 0.3333, 0.3564], ["H", 0.1667, 0.6667, 0.3336], ["H", 0.3333, 0.0, 0.3336], ["H", 0.1667, 0.1667, 0.3336], ["H", 0.3333, 0.5, 0.3336], ["H", 0.5, 0.8333, 0.3336], ["H", 0.5, 0.3333, 0.3336], ["H", 0.6667, 0.6667, 0.3336], ["H", 0.8333, 0.0, 0.3336], ["H", 0.6667, 0.1667, 0.3336], ["H", 0.8333, 0.5, 0.3336], ["H", 0.0, 0.8333, 0.3336], ["H", 0.0, 0.3333, 0.3336], ["Si", 0.9985, 0.4998, 0.9993], ["Si", 0.1683, 0.8327, 0.9993], ["Si", 0.0041, 0.0007, 0.9984], ["Si", 0.1672, 0.3315, 0.0013], ["Si", 0.3308, 0.6643, 0.0017], ["Si", 0.3353, 0.1693, 0.0003], ["Si", 0.4959, 0.5019, 0.9993], ["Si", 0.6662, 0.8324, 0.9992], ["Si", 0.4986, 0.0005, 0.0022], ["Si", 0.6683, 0.3345, 0.0011], ["Si", 0.8317, 0.6656, 0.9992], ["Si", 0.8284, 0.165, 0.9991], ["C", 0.1649, 0.666, 0.0135], ["C", 0.3316, 1.0, 0.0137], ["C", 0.1668, 0.1658, 0.0139], ["C", 0.3321, 0.4988, 0.0149], ["C", 0.4995, 0.8326, 0.0133], ["C", 0.502, 0.3374, 0.0128], ["C", 0.665, 0.6657, 0.0128], ["C", 0.8345, 0.0004, 0.0118], ["C", 0.6662, 0.1675, 0.0148], ["C", 0.8332, 0.5009, 0.0135], ["C", 1.0, 0.8322, 0.0122], ["C", 0.9979, 0.3313, 0.0122], ["Si", 0.166, 0.6666, 0.0537], ["Si", 0.3325, 0.9998, 0.0539], ["Si", 0.1664, 0.1662, 0.0538], ["Si", 0.3334, 0.4996, 0.0544], ["Si", 0.5002, 0.8331, 0.0538], ["Si", 0.5005, 0.3345, 0.0535], ["Si", 0.6662, 0.6662, 0.0534], ["Si", 0.8338, 0.0003, 0.0529], ["Si", 0.667, 0.1671, 0.0543], ["Si", 0.8333, 0.5004, 0.0537], ["Si", 0.0, 0.8332, 0.0531], ["Si", 0.9993, 0.3328, 0.0533], ["C", 0.1667, 0.5, 0.067], ["C", 0.3333, 0.8333, 0.067], ["C", 0.1667, 1.0, 0.067], ["C", 0.3333, 0.3333, 0.067], ["C", 0.5, 0.6667, 0.067], ["C", 0.5, 0.1667, 0.067], ["C", 0.6667, 0.5, 0.067], ["C", 0.8333, 0.8333, 0.067], ["C", 0.6667, 1.0, 0.067], ["C", 0.8333, 0.3333, 0.067], ["C", 0.0, 0.6667, 0.067], ["C", 0.0, 0.1667, 0.067], ["Si", 0.1667, 0.5, 0.1075], ["Si", 0.3333, 0.8333, 0.1075], ["Si", 0.1667, 1.0, 0.1075], ["Si", 0.3333, 0.3333, 0.1075], ["Si", 0.5, 0.6667, 0.1075], ["Si", 0.5, 0.1667, 0.1075], ["Si", 0.6667, 0.5, 0.1075], ["Si", 0.8333, 0.8333, 0.1075], ["Si", 0.6667, 1.0, 0.1075], ["Si", 0.8333, 0.3333, 0.1075], ["Si", 0.0, 0.6667, 0.1075], ["Si", 0.0, 0.1667, 0.1075], ["C", 0.1667, 0.6667, 0.1209], ["C", 0.3333, 0.0, 0.1209], ["C", 0.1667, 0.1667, 0.1209], ["C", 0.3333, 0.5, 0.1209], ["C", 0.5, 0.8333, 0.1209], ["C", 0.5, 0.3333, 0.1209], ["C", 0.6667, 0.6667, 0.1209], ["C", 0.8333, 0.0, 0.1209], ["C", 0.6667, 0.1667, 0.1209], ["C", 0.8333, 0.5, 0.1209], ["C", 0.0, 0.8333, 0.1209], ["C", 0.0, 0.3333, 0.1209], ["Si", 0.1667, 0.6667, 0.1612], ["Si", 0.3333, 0.0, 0.1612], ["Si", 0.1667, 0.1667, 0.1612], ["Si", 0.3333, 0.5, 0.1612], ["Si", 0.5, 0.8333, 0.1612], ["Si", 0.5, 0.3333, 0.1612], ["Si", 0.6667, 0.6667, 0.1612], ["Si", 0.8333, 0.0, 0.1612], ["Si", 0.6667, 0.1667, 0.1612], ["Si", 0.8333, 0.5, 0.1612], ["Si", 0.0, 0.8333, 0.1612], ["Si", 0.0, 0.3333, 0.1612], ["C", 1.0, 0.5, 0.1745], ["C", 0.1667, 0.8333, 0.1745], ["C", 0.0, 0.0, 0.1745], ["C", 0.1667, 0.3333, 0.1745], ["C", 0.3333, 0.6667, 0.1745], ["C", 0.3333, 0.1667, 0.1745], ["C", 0.5, 0.5, 0.1745], ["C", 0.6667, 0.8333, 0.1745], ["C", 0.5, 1.0, 0.1745], ["C", 0.6667, 0.3333, 0.1745], ["C", 0.8333, 0.6667, 0.1745], ["C", 0.8333, 0.1667, 0.1745], ["Si", 1.0, 0.5, 0.2149], ["Si", 0.1667, 0.8333, 0.2149], ["Si", 0.0, 0.0, 0.2149], ["Si", 0.1667, 0.3333, 0.2149], ["Si", 0.3333, 0.6667, 0.2149], ["Si", 0.3333, 0.1667, 0.2149], ["Si", 0.5, 0.5, 0.2149], ["Si", 0.6667, 0.8333, 0.2149], ["Si", 0.5, 1.0, 0.2149], ["Si", 0.6667, 0.3333, 0.2149], ["Si", 0.8333, 0.6667, 0.2149], ["Si", 0.8333, 0.1667, 0.2149], ["C", 0.1667, 0.6667, 0.2284], ["C", 0.3333, 0.0, 0.2284], ["C", 0.1667, 0.1667, 0.2284], ["C", 0.3333, 0.5, 0.2284], ["C", 0.5, 0.8333, 0.2284], ["C", 0.5, 0.3333, 0.2284], ["C", 0.6667, 0.6667, 0.2284], ["C", 0.8333, 0.0, 0.2284], ["C", 0.6667, 0.1667, 0.2284], ["C", 0.8333, 0.5, 0.2284], ["C", 0.0, 0.8333, 0.2284], ["C", 0.0, 0.3333, 0.2284], ["H", 0.1667, 0.6667, 0.2512], ["H", 0.3333, 0.0, 0.2512], ["H", 0.1667, 0.1667, 0.2512], ["H", 0.3333, 0.5, 0.2512], ["H", 0.5, 0.8333, 0.2512], ["H", 0.5, 0.3333, 0.2512], ["H", 0.6667, 0.6667, 0.2512], ["H", 0.8333, 0.0, 0.2512], ["H", 0.6667, 0.1667, 0.2512], ["H", 0.8333, 0.5, 0.2512], ["H", 0.0, 0.8333, 0.2512], ["H", 0.0, 0.3333, 0.2512], ["O", 0.8076, 0.8856, 0.9051], ["O", 0.7912, 0.2444, 0.8491], ["O", 0.8537, 0.3894, 0.9012], ["Si", 0.932, 0.1094, 0.7741], ["Zr", 0.9571, 0.4127, 0.7531], ["Zr", 0.9753, 0.8585, 0.6468], ["O", 0.154, 0.1989, 0.7215], ["O", 0.7721, 0.032, 0.7903], ["Si", 0.314, 0.4996, 0.9523], ["Si", 0.3035, 0.8138, 0.8307], ["Zr", 0.8629, 0.4993, 0.6555], ["O", 0.6539, 0.1038, 0.7163], ["O", 0.9872, 0.4998, 0.965], ["O", 0.4121, 0.2203, 0.7482], ["O", 0.9577, 0.7106, 0.6767], ["O", 0.2401, 0.7228, 0.8011], ["O", 0.7032, 0.538, 0.9157], ["O", 0.3222, 0.6631, 0.6187], ["O", 0.2451, 0.9764, 0.9156], ["Zr", 0.2073, 0.5318, 0.6499], ["Zr", 0.3767, 0.6617, 0.8904], ["O", 0.4771, 0.9169, 0.8253], ["O", 0.9995, 0.4982, 0.6217], ["Si", 0.7431, 0.9672, 0.8863], ["Si", 0.8804, 0.2888, 0.879], ["Si", 0.7611, 0.9952, 0.6419], ["O", 0.834, 0.1419, 0.6212], ["O", 0.667, 0.823, 0.9647], ["O", 0.3078, 0.7312, 0.7247], ["O", 0.7954, 0.1612, 0.9641], ["O", 0.271, 0.4982, 0.9198], ["O", 0.5618, 0.8978, 0.8912], ["Zr", 0.5284, 0.4544, 0.8879], ["Zr", 0.7169, 0.7287, 0.9333], ["Si", 0.1869, 0.8131, 0.9303], ["O", 0.1806, 0.3522, 0.6199], ["O", 0.9952, 0.282, 0.7777], ["O", 0.8654, 0.9547, 0.6603], ["Zr", 0.2044, 0.2076, 0.6477], ["O", 0.1895, 0.3439, 0.9661], ["Si", 0.5249, 0.2465, 0.837], ["O", 0.2922, 0.7237, 0.8592], ["O", 0.0303, 0.6996, 0.9187], ["O", 0.1572, 0.8522, 0.6202], ["O", 0.7469, 0.33, 0.756], ["O", 0.3169, 0.7926, 0.917], ["O", 0.5476, 0.6473, 0.9066], ["O", 0.0273, 0.0087, 0.964], ["O", 0.0231, 0.3568, 0.7197], ["O", 0.7522, 0.9568, 0.852], ["O", 0.4713, 0.5108, 0.9636], ["Zr", 0.5508, 0.1797, 0.7662], ["O", 0.684, 0.5122, 0.6647], ["O", 0.4903, 0.1235, 0.8618], ["O", 0.5574, 0.7536, 0.7229], ["O", 0.3719, 0.6312, 0.6772], ["O", 0.5121, 0.505, 0.6191], ["O", 0.217, 0.9022, 0.8374], ["O", 0.3413, 0.18, 0.9661], ["Zr", 0.4463, 0.0066, 0.8965], ["O", 0.1836, 0.8341, 0.9645], ["O", 0.8222, 0.6572, 0.9641], ["O", 0.3761, 0.2231, 0.8224], ["O", 0.6511, 0.3572, 0.622], ["Zr", 0.1844, 0.0527, 0.8198], ["Si", 0.3926, 0.6502, 0.7112], ["O", 0.6744, 0.8576, 0.62], ["O", 0.0518, 0.3693, 0.8721], ["O", 0.0609, 0.0718, 0.7828], ["Zr", 0.2028, 0.0809, 0.7464], ["Zr", 0.6841, 0.0603, 0.8266], ["O", 0.0328, 0.0335, 0.6175], ["O", 0.062, 0.5435, 0.6763], ["O", 0.309, 0.4838, 0.7233], ["O", 0.3617, 0.2793, 0.903], ["Zr", 0.8686, 0.5145, 0.9326], ["O", 0.668, 0.0225, 0.6656], ["O", 0.2785, 0.8271, 0.6711], ["O", 0.8555, 0.6795, 0.6203], ["O", 0.5942, 0.1515, 0.921], ["O", 0.1669, 0.0187, 0.6652], ["O", 0.8691, 0.0337, 0.7431], ["O", 0.3724, 0.4896, 0.8676], ["O", 0.0601, 0.6279, 0.7499], ["Zr", 0.6551, 0.9506, 0.739], ["O", 0.3206, 0.6416, 0.967], ["O", 0.4962, 0.964, 0.7624], ["O", 0.7836, 0.3101, 0.6753], ["O", 0.084, 0.1788, 0.9117], ["Si", 0.5576, 0.4212, 0.6425], ["O", 0.6016, 0.4004, 0.8531], ["Zr", 0.3501, 0.0024, 0.6474], ["Zr", 0.1919, 0.121, 0.9352], ["Si", 0.1627, 0.3447, 0.7102], ["O", 0.6, 0.2111, 0.8093], ["O", 0.3285, 0.159, 0.6178], ["Si", 0.648, 0.1601, 0.9532], ["O", 0.1609, 0.3382, 0.675], ["O", 0.1766, 0.9008, 0.7284], ["O", 0.1109, 0.1298, 0.8491], ["O", 0.821, 0.1343, 0.8959], ["O", 0.6752, 0.3199, 0.9653], ["O", 0.2552, 0.9846, 0.781], ["O", 0.5108, 0.0186, 0.9674], ["Si", 0.6541, 0.1488, 0.6825], ["Zr", 0.2552, 0.809, 0.763], ["O", 0.4845, 0.9977, 0.6186], ["Zr", 0.1811, 0.2891, 0.8776], ["Zr", 0.1346, 0.734, 0.6993], ["O", 0.4079, 0.3245, 0.6597], ["O", 0.4992, 0.1314, 0.6753]]}, "structure_after_r2scan": {"lattice_angstrom": [[9.228, 5.328, 0.0], [-9.228, 5.328, 0.0], [0.0, 0.0, 46.864]], "sites_fractional": [["Si", 0.999, 0.4991, 0.5854], ["Si", 0.1637, 0.8345, 0.5849], ["Si", 0.0055, 0.0057, 0.5826], ["Si", 0.1697, 0.3366, 0.5838], ["Si", 0.3317, 0.6671, 0.5845], ["Si", 0.3322, 0.1639, 0.5827], ["Si", 0.5014, 0.5017, 0.584], ["Si", 0.6681, 0.8357, 0.5841], ["Si", 0.4971, 0.9984, 0.5837], ["Si", 0.6621, 0.3352, 0.5857], ["Si", 0.8361, 0.6687, 0.5847], ["Si", 0.8345, 0.1625, 0.5855], ["C", 0.1642, 0.6669, 0.5717], ["C", 0.3314, 0.998, 0.5701], ["C", 0.1699, 0.1716, 0.57], ["C", 0.3354, 0.5023, 0.571], ["C", 0.5, 0.8329, 0.5712], ["C", 0.4988, 0.3334, 0.5709], ["C", 0.6684, 0.6683, 0.5717], ["C", 0.8349, 0.0003, 0.5704], ["C", 0.668, 0.1689, 0.5731], ["C", 0.832, 0.499, 0.5722], ["C", 0.9995, 0.8349, 0.5706], ["C", 0.9995, 0.3325, 0.5722], ["Si", 0.166, 0.6668, 0.5314], ["Si", 0.3325, 0.999, 0.5306], ["Si", 0.1674, 0.1678, 0.5304], ["Si", 0.3338, 0.5003, 0.5309], ["Si", 0.4997, 0.8328, 0.5311], ["Si", 0.4999, 0.3332, 0.5308], ["Si", 0.6672, 0.6672, 0.5312], ["Si", 0.8335, 1.0, 0.5307], ["Si", 0.6673, 0.1676, 0.5317], ["Si", 0.8331, 0.4996, 0.5315], ["Si", 0.9998, 0.8333, 0.5308], ["Si", 0.9996, 0.3329, 0.5314], ["C", 0.1667, 0.5, 0.5177], ["C", 0.3333, 0.8333, 0.5177], ["C", 0.1667, 1.0, 0.5177], ["C", 0.3333, 0.3333, 0.5177], ["C", 0.5, 0.6667, 0.5177], ["C", 0.5, 0.1667, 0.5177], ["C", 0.6667, 0.5, 0.5177], ["C", 0.8333, 0.8333, 0.5177], ["C", 0.6667, 1.0, 0.5177], ["C", 0.8333, 0.3333, 0.5177], ["C", 0.0, 0.6667, 0.5177], ["C", 0.0, 0.1667, 0.5177], ["Si", 0.1667, 0.5, 0.4773], ["Si", 0.3333, 0.8333, 0.4773], ["Si", 0.1667, 1.0, 0.4773], ["Si", 0.3333, 0.3333, 0.4773], ["Si", 0.5, 0.6667, 0.4773], ["Si", 0.5, 0.1667, 0.4773], ["Si", 0.6667, 0.5, 0.4773], ["Si", 0.8333, 0.8333, 0.4773], ["Si", 0.6667, 1.0, 0.4773], ["Si", 0.8333, 0.3333, 0.4773], ["Si", 0.0, 0.6667, 0.4773], ["Si", 0.0, 0.1667, 0.4773], ["C", 0.1667, 0.6667, 0.4638], ["C", 0.3333, 0.0, 0.4638], ["C", 0.1667, 0.1667, 0.4638], ["C", 0.3333, 0.5, 0.4638], ["C", 0.5, 0.8333, 0.4638], ["C", 0.5, 0.3333, 0.4638], ["C", 0.6667, 0.6667, 0.4638], ["C", 0.8333, 0.0, 0.4638], ["C", 0.6667, 0.1667, 0.4638], ["C", 0.8333, 0.5, 0.4638], ["C", 0.0, 0.8333, 0.4638], ["C", 0.0, 0.3333, 0.4638], ["Si", 0.1667, 0.6667, 0.4236], ["Si", 0.3333, 0.0, 0.4236], ["Si", 0.1667, 0.1667, 0.4236], ["Si", 0.3333, 0.5, 0.4236], ["Si", 0.5, 0.8333, 0.4236], ["Si", 0.5, 0.3333, 0.4236], ["Si", 0.6667, 0.6667, 0.4236], ["Si", 0.8333, 0.0, 0.4236], ["Si", 0.6667, 0.1667, 0.4236], ["Si", 0.8333, 0.5, 0.4236], ["Si", 0.0, 0.8333, 0.4236], ["Si", 0.0, 0.3333, 0.4236], ["C", 1.0, 0.5, 0.4103], ["C", 0.1667, 0.8333, 0.4103], ["C", 0.0, 0.0, 0.4103], ["C", 0.1667, 0.3333, 0.4103], ["C", 0.3333, 0.6667, 0.4103], ["C", 0.3333, 0.1667, 0.4103], ["C", 0.5, 0.5, 0.4103], ["C", 0.6667, 0.8333, 0.4103], ["C", 0.5, 1.0, 0.4103], ["C", 0.6667, 0.3333, 0.4103], ["C", 0.8333, 0.6667, 0.4103], ["C", 0.8333, 0.1667, 0.4103], ["Si", 1.0, 0.5, 0.3699], ["Si", 0.1667, 0.8333, 0.3699], ["Si", 0.0, 0.0, 0.3699], ["Si", 0.1667, 0.3333, 0.3699], ["Si", 0.3333, 0.6667, 0.3699], ["Si", 0.3333, 0.1667, 0.3699], ["Si", 0.5, 0.5, 0.3699], ["Si", 0.6667, 0.8333, 0.3699], ["Si", 0.5, 1.0, 0.3699], ["Si", 0.6667, 0.3333, 0.3699], ["Si", 0.8333, 0.6667, 0.3699], ["Si", 0.8333, 0.1667, 0.3699], ["C", 0.1667, 0.6667, 0.3564], ["C", 0.3333, 0.0, 0.3564], ["C", 0.1667, 0.1667, 0.3564], ["C", 0.3333, 0.5, 0.3564], ["C", 0.5, 0.8333, 0.3564], ["C", 0.5, 0.3333, 0.3564], ["C", 0.6667, 0.6667, 0.3564], ["C", 0.8333, 0.0, 0.3564], ["C", 0.6667, 0.1667, 0.3564], ["C", 0.8333, 0.5, 0.3564], ["C", 0.0, 0.8333, 0.3564], ["C", 0.0, 0.3333, 0.3564], ["H", 0.1667, 0.6667, 0.3336], ["H", 0.3333, 0.0, 0.3336], ["H", 0.1667, 0.1667, 0.3336], ["H", 0.3333, 0.5, 0.3336], ["H", 0.5, 0.8333, 0.3336], ["H", 0.5, 0.3333, 0.3336], ["H", 0.6667, 0.6667, 0.3336], ["H", 0.8333, 0.0, 0.3336], ["H", 0.6667, 0.1667, 0.3336], ["H", 0.8333, 0.5, 0.3336], ["H", 0.0, 0.8333, 0.3336], ["H", 0.0, 0.3333, 0.3336], ["Si", 0.9995, 0.4992, 0.0002], ["Si", 0.168, 0.8307, 0.9998], ["Si", 0.0039, 0.9994, 0.999], ["Si", 0.1665, 0.3295, 0.0018], ["Si", 0.3301, 0.663, 0.0018], ["Si", 0.3353, 0.1683, 0.0003], ["Si", 0.4964, 0.5008, 0.0001], ["Si", 0.6653, 0.8315, 0.9997], ["Si", 0.4982, 0.9993, 0.0018], ["Si", 0.6685, 0.3333, 0.0015], ["Si", 0.8319, 0.6638, 0.0005], ["Si", 0.8287, 0.1639, 0.9996], ["C", 0.1657, 0.6654, 0.0139], ["C", 0.3316, 0.999, 0.0135], ["C", 0.167, 0.1648, 0.0141], ["C", 0.3318, 0.4977, 0.0149], ["C", 0.4984, 0.8318, 0.0132], ["C", 0.5021, 0.3363, 0.0129], ["C", 0.6651, 0.665, 0.0133], ["C", 0.8343, 0.9994, 0.0121], ["C", 0.6656, 0.1658, 0.0148], ["C", 0.8334, 0.4991, 0.014], ["C", 0.0002, 0.831, 0.0126], ["C", 0.9981, 0.3302, 0.0126], ["Si", 0.1662, 0.6665, 0.0539], ["Si", 0.3326, 0.9996, 0.0537], ["Si", 0.1665, 0.166, 0.0539], ["Si", 0.3333, 0.4995, 0.0544], ["Si", 0.4997, 0.833, 0.0537], ["Si", 0.5005, 0.3344, 0.0536], ["Si", 0.6661, 0.6659, 0.0536], ["Si", 0.8338, 0.0001, 0.0531], ["Si", 0.6667, 0.1666, 0.0543], ["Si", 0.8333, 0.4999, 0.054], ["Si", 0.0002, 0.8329, 0.0533], ["Si", 0.9993, 0.3323, 0.0534], ["C", 0.1667, 0.5, 0.067], ["C", 0.3333, 0.8333, 0.067], ["C", 0.1667, 1.0, 0.067], ["C", 0.3333, 0.3333, 0.067], ["C", 0.5, 0.6667, 0.067], ["C", 0.5, 0.1667, 0.067], ["C", 0.6667, 0.5, 0.067], ["C", 0.8333, 0.8333, 0.067], ["C", 0.6667, 1.0, 0.067], ["C", 0.8333, 0.3333, 0.067], ["C", 0.0, 0.6667, 0.067], ["C", 0.0, 0.1667, 0.067], ["Si", 0.1667, 0.5, 0.1075], ["Si", 0.3333, 0.8333, 0.1075], ["Si", 0.1667, 1.0, 0.1075], ["Si", 0.3333, 0.3333, 0.1075], ["Si", 0.5, 0.6667, 0.1075], ["Si", 0.5, 0.1667, 0.1075], ["Si", 0.6667, 0.5, 0.1075], ["Si", 0.8333, 0.8333, 0.1075], ["Si", 0.6667, 1.0, 0.1075], ["Si", 0.8333, 0.3333, 0.1075], ["Si", 0.0, 0.6667, 0.1075], ["Si", 0.0, 0.1667, 0.1075], ["C", 0.1667, 0.6667, 0.1209], ["C", 0.3333, 0.0, 0.1209], ["C", 0.1667, 0.1667, 0.1209], ["C", 0.3333, 0.5, 0.1209], ["C", 0.5, 0.8333, 0.1209], ["C", 0.5, 0.3333, 0.1209], ["C", 0.6667, 0.6667, 0.1209], ["C", 0.8333, 0.0, 0.1209], ["C", 0.6667, 0.1667, 0.1209], ["C", 0.8333, 0.5, 0.1209], ["C", 0.0, 0.8333, 0.1209], ["C", 0.0, 0.3333, 0.1209], ["Si", 0.1667, 0.6667, 0.1612], ["Si", 0.3333, 0.0, 0.1612], ["Si", 0.1667, 0.1667, 0.1612], ["Si", 0.3333, 0.5, 0.1612], ["Si", 0.5, 0.8333, 0.1612], ["Si", 0.5, 0.3333, 0.1612], ["Si", 0.6667, 0.6667, 0.1612], ["Si", 0.8333, 0.0, 0.1612], ["Si", 0.6667, 0.1667, 0.1612], ["Si", 0.8333, 0.5, 0.1612], ["Si", 0.0, 0.8333, 0.1612], ["Si", 0.0, 0.3333, 0.1612], ["C", 1.0, 0.5, 0.1745], ["C", 0.1667, 0.8333, 0.1745], ["C", 0.0, 0.0, 0.1745], ["C", 0.1667, 0.3333, 0.1745], ["C", 0.3333, 0.6667, 0.1745], ["C", 0.3333, 0.1667, 0.1745], ["C", 0.5, 0.5, 0.1745], ["C", 0.6667, 0.8333, 0.1745], ["C", 0.5, 1.0, 0.1745], ["C", 0.6667, 0.3333, 0.1745], ["C", 0.8333, 0.6667, 0.1745], ["C", 0.8333, 0.1667, 0.1745], ["Si", 1.0, 0.5, 0.2149], ["Si", 0.1667, 0.8333, 0.2149], ["Si", 0.0, 0.0, 0.2149], ["Si", 0.1667, 0.3333, 0.2149], ["Si", 0.3333, 0.6667, 0.2149], ["Si", 0.3333, 0.1667, 0.2149], ["Si", 0.5, 0.5, 0.2149], ["Si", 0.6667, 0.8333, 0.2149], ["Si", 0.5, 1.0, 0.2149], ["Si", 0.6667, 0.3333, 0.2149], ["Si", 0.8333, 0.6667, 0.2149], ["Si", 0.8333, 0.1667, 0.2149], ["C", 0.1667, 0.6667, 0.2284], ["C", 0.3333, 0.0, 0.2284], ["C", 0.1667, 0.1667, 0.2284], ["C", 0.3333, 0.5, 0.2284], ["C", 0.5, 0.8333, 0.2284], ["C", 0.5, 0.3333, 0.2284], ["C", 0.6667, 0.6667, 0.2284], ["C", 0.8333, 0.0, 0.2284], ["C", 0.6667, 0.1667, 0.2284], ["C", 0.8333, 0.5, 0.2284], ["C", 0.0, 0.8333, 0.2284], ["C", 0.0, 0.3333, 0.2284], ["H", 0.1667, 0.6667, 0.2512], ["H", 0.3333, 0.0, 0.2512], ["H", 0.1667, 0.1667, 0.2512], ["H", 0.3333, 0.5, 0.2512], ["H", 0.5, 0.8333, 0.2512], ["H", 0.5, 0.3333, 0.2512], ["H", 0.6667, 0.6667, 0.2512], ["H", 0.8333, 0.0, 0.2512], ["H", 0.6667, 0.1667, 0.2512], ["H", 0.8333, 0.5, 0.2512], ["H", 0.0, 0.8333, 0.2512], ["H", 0.0, 0.3333, 0.2512], ["O", 0.8088, 0.8715, 0.9114], ["O", 0.7691, 0.2143, 0.859], ["O", 0.876, 0.3847, 0.9061], ["Si", 0.939, 0.091, 0.7786], ["Zr", 0.9271, 0.3658, 0.754], ["Zr", 0.9705, 0.8501, 0.6462], ["O", 0.1377, 0.1685, 0.7209], ["O", 0.8343, 0.0334, 0.8058], ["Si", 0.3132, 0.495, 0.953], ["Si", 0.3191, 0.7993, 0.8288], ["Zr", 0.8564, 0.4894, 0.6538], ["O", 0.6664, 0.0897, 0.7116], ["O", 0.9926, 0.5011, 0.9659], ["O", 0.4088, 0.1895, 0.7495], ["O", 0.9546, 0.7004, 0.675], ["O", 0.2555, 0.6992, 0.8005], ["O", 0.6958, 0.519, 0.9177], ["O", 0.316, 0.6534, 0.6188], ["O", 0.2452, 0.9712, 0.9173], ["Zr", 0.1963, 0.5138, 0.6486], ["Zr", 0.3822, 0.6555, 0.8917], ["O", 0.4888, 0.9144, 0.8219], ["O", 0.9962, 0.4911, 0.6208], ["Si", 0.7413, 0.9542, 0.8939], ["Si", 0.8816, 0.2678, 0.8852], ["Si", 0.763, 0.9898, 0.6403], ["O", 0.8376, 0.1378, 0.6203], ["O", 0.6614, 0.8194, 0.9654], ["O", 0.2803, 0.6913, 0.7239], ["O", 0.7973, 0.1604, 0.9646], ["O", 0.2732, 0.4892, 0.9203], ["O", 0.5613, 0.8901, 0.8988], ["Zr", 0.5285, 0.4421, 0.8886], ["Zr", 0.7033, 0.7075, 0.9367], ["Si", 0.1796, 0.805, 0.9308], ["O", 0.1774, 0.3422, 0.6194], ["O", 0.0039, 0.2648, 0.7771], ["O", 0.8669, 0.9536, 0.6601], ["Zr", 0.1985, 0.1959, 0.6473], ["O", 0.1893, 0.3394, 0.9664], ["Si", 0.5327, 0.2229, 0.8381], ["O", 0.3172, 0.717, 0.8579], ["O", 0.0203, 0.6995, 0.9195], ["O", 0.1541, 0.8451, 0.6197], ["O", 0.7137, 0.2493, 0.7605], ["O", 0.3032, 0.7781, 0.9164], ["O", 0.5516, 0.6379, 0.9059], ["O", 0.0273, 0.0066, 0.9646], ["O", 0.0046, 0.3268, 0.7196], ["O", 0.7448, 0.9349, 0.8601], ["O", 0.4737, 0.5118, 0.9639], ["Zr", 0.5142, 0.1292, 0.7757], ["O", 0.6802, 0.5039, 0.6644], ["O", 0.4692, 0.0972, 0.863], ["O", 0.5388, 0.7281, 0.7215], ["O", 0.3565, 0.6058, 0.6765], ["O", 0.5101, 0.5008, 0.6189], ["O", 0.2189, 0.8741, 0.8352], ["O", 0.3439, 0.1813, 0.9661], ["Zr", 0.4456, 0.0002, 0.8996], ["O", 0.1818, 0.8273, 0.965], ["O", 0.8204, 0.6502, 0.9655], ["O", 0.4016, 0.1819, 0.8139], ["O", 0.6482, 0.3531, 0.6214], ["Zr", 0.1924, 0.0265, 0.8176], ["Si", 0.3751, 0.6192, 0.7106], ["O", 0.6797, 0.8509, 0.6189], ["O", 0.0425, 0.3375, 0.8719], ["O", 0.0741, 0.0546, 0.7812], ["Zr", 0.2035, 0.058, 0.7447], ["Zr", 0.6992, 0.0466, 0.8321], ["O", 0.0299, 0.0244, 0.6171], ["O", 0.0524, 0.5268, 0.6753], ["O", 0.2939, 0.4529, 0.7225], ["O", 0.363, 0.2707, 0.9043], ["Zr", 0.8683, 0.5101, 0.9347], ["O", 0.6559, 0.0081, 0.6615], ["O", 0.2799, 0.8154, 0.6695], ["O", 0.8524, 0.6733, 0.6197], ["O", 0.6018, 0.1579, 0.9209], ["O", 0.1642, 0.0079, 0.6647], ["O", 0.835, 0.0027, 0.7517], ["O", 0.3735, 0.4791, 0.8684], ["O", 0.034, 0.5824, 0.7559], ["Zr", 0.6383, 0.9322, 0.7356], ["O", 0.3178, 0.6366, 0.9671], ["O", 0.4839, 0.9329, 0.7601], ["O", 0.7782, 0.2969, 0.6716], ["O", 0.0834, 0.1596, 0.9092], ["Si", 0.5527, 0.4149, 0.6422], ["O", 0.5854, 0.3763, 0.8531], ["Zr", 0.3469, 0.993, 0.6462], ["Zr", 0.1891, 0.1151, 0.936], ["Si", 0.1442, 0.3153, 0.71], ["O", 0.6357, 0.2023, 0.8148], ["O", 0.3263, 0.1523, 0.6175], ["Si", 0.6523, 0.1613, 0.9533], ["O", 0.1448, 0.3153, 0.6747], ["O", 0.1594, 0.8654, 0.7285], ["O", 0.1542, 0.1324, 0.8466], ["O", 0.8254, 0.1205, 0.9042], ["O", 0.6788, 0.3203, 0.9657], ["O", 0.254, 0.9522, 0.7794], ["O", 0.5123, 0.0196, 0.9669], ["Si", 0.6507, 0.1361, 0.6794], ["Zr", 0.2308, 0.7614, 0.7625], ["O", 0.4824, 0.9924, 0.6179], ["Zr", 0.1885, 0.2783, 0.8765], ["Zr", 0.1318, 0.7208, 0.6963], ["O", 0.4027, 0.3171, 0.6593], ["O", 0.494, 0.1196, 0.6746]]}, "definitions": "The barrier for holes is the channel's valence edge less the insulator's, and that for electrons is the insulator's conduction edge less the channel's. By our own rule, the glass's valence edge passes over one filled level for every 20 anions, which in oxides usually puts it 0.2 to 0.7 eV under the highest, and with nitrogen can put it further. Its conduction edge passes over up to as many empty levels that are spread over fewer than ten atoms.", "run_times": ["r²SCAN and HSE06 on the channel's crystal (8 atoms): 8 s on 16 vCPUs (Intel Xeon).", "melt, quench and vibrations of the glass with PET-MAD, 6 runs (105 atoms): 1,181 to 1,304 s each on 4 vCPUs (Intel Xeon).", "r²SCAN relaxation of the glass in the DFT code, 6 runs (105 atoms): 92 to 478 s each on 16 vCPUs (AMD EPYC, Intel Xeon).", "levels of the glass in the DFT code, once with HSE06 and twice with dielectric-dependent PBE0, 6 runs (105 atoms): 206 to 408 s each on 16 vCPUs (AMD EPYC, Intel Xeon).", "melt and quench of the insulator on the channel with PET-MAD, 10 runs (279 atoms): 1,068 to 6,969 s each on 16 vCPUs (AMD EPYC).", "r²SCAN relaxation of the stack in the DFT code, 10 runs (375 atoms): 215 to 533 s each on 16 vCPUs (AMD EPYC, Intel Xeon)."]}